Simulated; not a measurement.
{"title": "Mg dissolved in IrO₂", "series": ["Guests in IrO₂, between the sites", "Guests in IrO₂, on the Ir site", "Mg in conducting borides, oxides and phosphides, between the sites", "Mg in conducting borides, oxides and phosphides, on a metal's site"], "method": "Plane-wave PAW DFT in our DFT code, in a neutral periodic cell of the ideal crystal, of fixed size, at 0 K, with no zero-point energy or spin–orbit coupling. The learned potentials PET-MAD-S 1.6 and PET-OMat-S 1.0 proposed starting structures, and give none of the values. r²SCAN relaxed them with quicker settings: a 2×2×2 k-mesh, a smearing of 0.2 eV, coarser grids, larger cores for a host's late metals, and plane waves that fade out around 390 eV. r²SCAN's energies are single points at those structures, on a 5×5×5 mesh (interpolated from a coarser one) with that cutoff at 570 eV and a search for lower electronic and magnetic states, and are extrapolated from a smearing of 0.1 eV to none. PBEsol, RPBE and optB86b-vdW gave single points on the coarse mesh, with spin only where r²SCAN has moments and with those structures stretched to each one's own lattice, and take r²SCAN's correction for the mesh.", "definitions": "A solution energy is that of putting one guest atom in the crystal, and is positive where that costs energy. The guest comes from hexagonal close-packed Mg. A removed host atom goes to a reservoir at either of two limits. Each is where the host meets that pure element (face-centred cubic Ir; O₂ gas) or, if that comes first, where the other element's vacancies cost nothing. Each method has its own limits, which are named as in r²SCAN. These are outer bounds, which ignore antisites, the host's other compounds and any that the guest would form. A relaxation volume is by how much the defect would swell the crystal at a fixed shape (which the bulk modulus also assumes), from the cell's pressure. The strain energy is roughly what that swelling would take off the solution energy, and hasn't been taken off. A route's highest saddle includes the making of any vacancy, and so is its activation energy in equilibrium, along its easiest direction. Routes and sites that aren't listed aren't compared, and may be lower.", "known_errors": "These solution energies haven't been checked against measurements. Interstitials' barriers in compounds haven't been checked against measurements. In compounds, activation energies were on average 51% off the measured ones, and 9 of 10 were too high. That misses our mark for the values. In tests, a final mesh 1.6 times as dense moved 9 solution energies by 0.03 eV on average (0.9% of their size, and 0.06 eV at most). Cells of twice the size moved 15 solution energies by 0.05 eV on average (1.4% of their size, and 0.19 eV at most). VASP in our DFT code's place moved 9 solution energies by 0.01 eV on average (0.3% of their size, and 0.03 eV at most).", "doubts": ["Some of these results are doubtful; see the notes after them."], "host": {"name": "IrO₂", "structure": "rutile", "space_group": "P4_2/mnm (136)", "r²SCAN lattice constants, Å": [4.488, 4.488, 3.161], "r²SCAN bulk modulus, GPa": 305, "supercell": "144 sites, at least 12.69 Å from their images", "formation energy, eV per atom": {"r²SCAN": -0.95, "PBEsol": -0.88, "RPBE": -0.61, "optB86b-vdW": -0.95}, "r²SCAN mean Bader charges, e": {"Ir": 1.86, "O": -0.93}, "r²SCAN chemical potentials, in eV from the pure elements'": {"Ir-rich": {"Ir": 0.0, "O": -1.43}, "O-rich": {"Ir": -2.86, "O": 0.0}}}, "sites": {"on the Ir site": {"solution energy, eV": {"against pure Ir": {"r²SCAN": -3.88, "PBEsol": -3.93, "RPBE": -4.15, "optB86b-vdW": -4.12}, "Ir-rich": {"r²SCAN": -3.88, "PBEsol": -3.93, "RPBE": -4.15, "optB86b-vdW": -4.12}, "O-rich": {"r²SCAN": -6.74, "PBEsol": -6.59, "RPBE": -5.98, "optB86b-vdW": -6.96}}, "agreement": "r²SCAN, PBEsol, RPBE and optB86b-vdW put its value against pure Ir from -4.15 to -3.88 eV, a spread of 7% of r²SCAN's value.", "in r²SCAN": {"guest's nearest atoms' distances, Å": {"O": [2.01, 2.01, 2.03, 2.03, 2.03, 2.03]}, "guest's Bader charge, e": 1.76, "guest's Bader volume, Å³": 4.4, "guest's moment, μB": 0.0, "relaxation volume, Å³": -0.8, "those distances in the perfect crystal, Å": {"O": [1.96, 1.96, 1.99, 1.99, 1.99, 1.99]}, "guest's distance from the site, Å": 0.0, "largest move of a host atom, Å": 0.05, "strain energy of the fixed cell, eV": 0.0, "atoms around the guest (x y z from it, Å)": "O 1.42 1.42 0.00; O -1.42 -1.42 0.00; O -0.88 0.88 -1.61; O 0.88 -0.88 -1.61; O 0.88 -0.88 1.61; O -0.88 0.88 1.61; Ir 0.00 0.00 -3.13; Ir 0.00 0.00 3.13; O -3.09 1.38 0.00; O -1.38 3.09 0.00; O 3.09 -1.38 0.00; O 1.38 -3.09 0.00"}}, "added, as an interstitial": {"solution energy, eV": {"r²SCAN": -0.79, "PBEsol": -0.18, "RPBE": -0.27, "optB86b-vdW": -0.48}, "agreement": "r²SCAN, PBEsol, RPBE and optB86b-vdW put it from -0.79 to -0.18 eV, a spread of 77% of r²SCAN's value.", "in r²SCAN": {"form": "The guest lies off the sites, 1.63 Å from the nearest.", "guest's nearest atoms' distances, Å": {"O": [1.89, 1.89, 2.18, 2.18, 2.19, 2.19], "Ir": [2.42, 2.42]}, "guest's Bader charge, e": 1.73, "guest's Bader volume, Å³": 4.1, "guest's moment, μB": 0.0, "relaxation volume, Å³": 9.8, "atoms around the guest (x y z from it, Å)": "O 1.06 1.56 -0.01; O -1.07 -1.56 -0.01; O 1.33 -0.79 1.53; O -1.33 0.79 1.53; O -1.33 0.79 -1.54; O 1.33 -0.79 -1.54; Ir 2.42 0.02 -0.01; Ir -2.42 -0.02 -0.01; Ir -0.03 -2.31 1.59; Ir 0.03 2.31 1.59; Ir -0.03 -2.30 -1.60; Ir 0.03 2.31 -1.60; O 0.84 -3.13 -0.01; O -0.84 3.13 -0.01", "strain energy of the fixed cell, eV": 0.06}}}, "compared": {"Ir-rich": {"lowest of these sites": {"r²SCAN": "Ir site", "PBEsol": "Ir site", "RPBE": "Ir site", "optB86b-vdW": "Ir site"}, "each route's highest saddle over the guest on its lowest site, eV": {"as an interstitial": {"r²SCAN": 3.13, "PBEsol": 3.81, "RPBE": 3.9, "optB86b-vdW": 3.69}, "by Ir vacancies": {"r²SCAN": 8.09, "PBEsol": 7.1, "RPBE": 5.86, "optB86b-vdW": 7.09}}, "lowest of these routes": {"r²SCAN": "as an interstitial", "PBEsol": "as an interstitial", "RPBE": "as an interstitial", "optB86b-vdW": "as an interstitial"}}, "O-rich": {"lowest of these sites": {"r²SCAN": "Ir site", "PBEsol": "Ir site", "RPBE": "Ir site", "optB86b-vdW": "Ir site"}, "each route's highest saddle over the guest on its lowest site, eV": {"as an interstitial": {"r²SCAN": 5.98, "PBEsol": 6.46, "RPBE": 5.72, "optB86b-vdW": 6.52}, "by Ir vacancies": {"r²SCAN": 5.23, "PBEsol": 4.45, "RPBE": 4.04, "optB86b-vdW": 4.25}}, "lowest of these routes": {"r²SCAN": "by Ir vacancies", "PBEsol": "by Ir vacancies", "RPBE": "by Ir vacancies", "optB86b-vdW": "by Ir vacancies"}}}, "notes_on_the_results": {"doubts": ["The route as an interstitial has doubts, which its own record lists.", "The route by Ir vacancies has doubts, which its own record lists."]}, "run_times": ["r²SCAN relaxation of the perfect supercell, in our DFT code (144 atoms): 59 s on 16 vCPUs (AMD EPYC).", "r²SCAN single points at the full cutoff, on the fine mesh with a search for lower electronic states, and on the coarse mesh, in our DFT code (144 atoms): 539 s on 32 vCPUs (AMD EPYC).", "single points in PBEsol, RPBE, optB86b-vdW, in our DFT code (144 atoms): 159 s on 8 vCPUs (AMD EPYC).", "relaxations of a reference crystal or molecule in each functional, in our DFT code, 8 runs (1 to 6 atoms): 7 to 46 s each on 8 vCPUs (AMD EPYC, AMD EPYC 9755).", "a search for single sites' forms with the learned potential PET-MAD-S 1.6, which only proposes structures (144 atoms): 176 s on 4 vCPUs (AMD EPYC).", "r²SCAN relaxations of one site, in our DFT code (144 atoms): 124 s on 8 vCPUs (Intel Xeon 6975P-C).", "r²SCAN single points at the full cutoff, on the fine mesh with a search for lower electronic states, and on the coarse mesh, in our DFT code, 4 runs (144 to 145 atoms): 51 to 77 s each on one H100.", "single points in PBEsol, RPBE, optB86b-vdW, in our DFT code, 2 runs (144 to 145 atoms): 24 to 57 s each on one H100.", "a search for forms and paths with the learned potential PET-MAD-S 1.6, which only proposes structures (145 atoms): 814 s on 8 vCPUs (Intel Xeon).", "a stretch of the search for the lowest path, which is many r²SCAN relaxations and elastic bands, in our DFT code (145 atoms): 89 s on one H100."]}